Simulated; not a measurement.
{"formula": "Ba2B4Se13", "space_group": "P2_1/c", "property": "orbital make-up of the electronic states", "method": {"name": "r²SCAN, with Löwdin's projections of the states", "program": "our DFT code", "known_error": "In our tests on 61 crystals, our DFT code and VASP agreed within 0.05 eV on a centre and 1 point on a share nine times in ten, but another choice of orbitals often changes a share by 10 to 60% of itself, and typically moves a centre by 0.1 eV, or by 0.3 for an early metal's d and 0.7 for a metal's p."}, "notes": ["Our DFT code projects the states on free atoms' orbitals, made orthogonal by Löwdin's method, and our own script averages over energy, so counts and shares are approximate.", "A shell's centre is the mean energy of the middle 80% of its filled states, over all its element's atoms, and its marks are the means around their 10% and 90% points. Its count includes its share of the bonds, so a formally empty shell has one too.", "Energies are from the valence-band top, and states are counted down to −17 eV. A shell may have gaps between its marks, so its centre is a mean and needn't be a level. Weight in a distant band can pull a mark far out, and the centre too.", "The shares of the highest filled and the lowest empty state are means over any states that are degenerate with them. Those within 0.3 eV can differ, since a flatter band nearby can outweigh that state.", "The rest of the states lies in shells that aren't named, such as most elements' outer s, or in no orbital, as between the atoms. Most metals' empty p shells aren't projected on, so their neighbours' counts and shares take in part of that weight.", "The empty d shell of Ba is projected on for the shares, and not for the counts.", "The d shell of Ba is wide enough to take in part of the neighbours' states, so its weight in the filled states can be too high.", "These states are calculated without spin–orbit coupling, which would split Ba 5p and Se 4p.", "The remaining notes are on the crystal's structure and ground state.", "The gap in r²SCAN is typically 20 to 30% too narrow, by our tests."], "structure": {"cell": {"a": 12.89, "b": 11.791, "c": 13.103, "beta": 103.54}, "sites": [["Ba", "4e", 0.1028, 0.1008, 0.2197], ["Ba", "4e", 0.3624, 0.5909, 0.1081], ["B", "4e", 0.0299, 0.726, 0.0876], ["B", "4e", 0.2167, 0.2204, 0.52], ["B", "4e", 0.2368, 0.7314, 0.2948], ["B", "4e", 0.4842, 0.7269, 0.3993], ["Se", "4e", 0.0395, 0.1501, 0.8381], ["Se", "4e", 0.0864, 0.1153, 0.4878], ["Se", "4e", 0.1026, 0.6823, 0.4905], ["Se", "4e", 0.1323, 0.6254, 0.1951], ["Se", "4e", 0.1655, 0.6734, 0.8915], ["Se", "4e", 0.1849, 0.1131, 0.9844], ["Se", "4e", 0.2821, 0.2061, 0.6777], ["Se", "4e", 0.2976, 0.6422, 0.7144], ["Se", "4e", 0.3107, 0.1433, 0.433], ["Se", "4e", 0.3543, 0.621, 0.3706], ["Se", "4e", 0.419, 0.1545, 0.1857], ["Se", "4e", 0.4415, 0.6087, 0.8637], ["Se", "4e", 0.4552, 0.2255, 0.9426]], "relaxed_in": "r²SCAN", "starting_structure": "a measured one from the Crystallography Open Database"}, "values": {"filled_shells": {"Ba 5p": {"electrons_per_atom": 6.0, "centre_eV": -13.04, "lower_mark_eV": -13.4, "upper_mark_eV": -12.6}, "B 2p": {"electrons_per_atom": 2.4, "centre_eV": null, "lower_mark_eV": null, "upper_mark_eV": -2.0}, "Se 4p": {"electrons_per_atom": 4.3, "centre_eV": -2.84, "lower_mark_eV": -6.5, "upper_mark_eV": -0.6}}, "shares_within_0.3_eV_of_the_valence_band_top_percent": {"Se 4p": 92, "Ba 5d": 3, "B 2p": 2, "the rest": 2}, "shares_within_0.3_eV_of_the_conduction_band_bottom_percent": {"Se 4p": 72, "Ba 5d": 11, "B 2p": 3, "the rest": 14}, "shares_of_the_highest_filled_state_percent": {"Se 4p": 94, "B 2p": 2, "Ba 5d": 1, "the rest": 2}, "shares_of_the_lowest_empty_state_percent": {"Se 4p": 68, "Ba 5d": 13, "B 2p": 4, "the rest": 15}}, "ground_state": {"method": "r²SCAN", "program": "our DFT code", "energy_above_hull_meV_per_atom": 0, "magnetic_order": "none"}, "notes_on_the_results": {"notes": ["Part of B 2p lies far down, among the s bands, which pull its lower mark down to −13.7 eV, and can pull its centre too, which comes out at −6.04 eV, so neither is given as a value.", "The highest energy at which Ba 5p holds most of the states is −12.76 eV, with no empty range between that and the next filled states."]}, "run_times": {"this_property": ["Our DFT code, r²SCAN single point with density of states, 2 runs (76 atoms, 3×3×3 k-mesh, 5×5×5 k-mesh for the density of states): 15 to 17 min each on 16 vCPUs (AMD EPYC).", "Of these, the runs added for the analysis of the shells (methods run: r²SCAN) used 4.1 vCPU-hours.", "Of these, the runs added for the analysis of the band edges (methods run: r²SCAN) used 4.6 vCPU-hours.", "A calculation may also rest on runs that weren't added for it."]}}